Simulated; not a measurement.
{"formula": "La3WN5", "space_group": "I4/mcm", "property": "large polarons", "method": {"name": "r²SCAN, by Fröhlich's model and Feynman's solution of it, from the band masses, the Born charges and the vibrations at Γ", "program": "dft", "known_error": "In our tests on six simple semiconductors and halides, the electrons' coupling lay within 20% of the value that follows from measurements in five (listed by Devreese, arXiv:cond-mat/0004497) and was half of it in CuCl (whose measured phonon we took from memory), and holes, edges of d or f bands and compounds of Pb, Bi or Po weren't tested."}, "notes": ["Spin–orbit coupling is left out. Where an edge is made of the levels of W, other than s levels, it can change that carrier's mass severalfold, and the other values change with the mass.", "Masses are in electron masses, at the polar phonons' energy from each band edge, and α is the Fröhlich coupling. The model leaves out short-range forces, which can trap a carrier whatever its α.", "Here k is in the reciprocal vectors of the cell that is given."], "caution": "Some of these results are doubtful; see the notes after them.", "structure": {"cell": {"a": 6.953, "c": 11.781}, "sites": [["La", "4a", 0, 0, 0.25], ["La", "8h", 0.1793, 0.6793, 0], ["W", "4b", 0, 0.5, 0.25], ["N", "4c", 0, 0, 0], ["N", "16l", 0.1493, 0.6493, 0.3462]], "relaxed_in": "r²SCAN", "starting_structure": "a calculated one from the Open Quantum Materials Database"}, "values": {"electron_frohlich_coupling": null, "electron_polaron_binding_meV": null, "electron_polaron_mass_m_e": null, "hole_frohlich_coupling": null, "hole_polaron_binding_meV": null, "hole_polaron_mass_m_e": null, "mean_longitudinal_polar_phonon_meV": null}, "ground_state": {"method": "r²SCAN", "program": "dft", "energy_above_hull_meV_per_atom": 26, "magnetic_order": "none"}, "notes_on_the_results": {"notes": ["A vibration at Γ is imaginary, at 117i cm⁻¹, so the crystal would distort. That vibration's kinetic energy is 56% La and 41% N.", "ε∞ is 8.41. What follows is for the undistorted crystal, and leaves out any vibration that stays imaginary with the long wave's own field. By the others, 1/ε∞ − 1/ε₀, as a mean over directions, is 0.123, which is over 1/ε∞, as it can be only in an unstable crystal. The longitudinal polar modes that screen most lie between 3 and 106 meV. One mean stands for them only roughly. Of all this, only ε∞ counts as a value.", "Electrons, at a point near k = (0, 0, 0.64): the conductivity mass is 1.1, and α uses ⟨√m⟩² = 1.1. Summed over the polar modes, α is 3.99, and with a mean phonon of 24 meV the length √(ħ/2mω) is 11.9 Å. The polaron is bound by 99.9 meV, and its mass is 2.4. With the band's anisotropy, the coupling is taken to add to the polaron's mass as α = 3.46 would in a round band. None of these numbers for the electrons counts as a value, since the crystal would distort, and since in r²SCAN another valley at the zone-boundary point k = (0.5, 0.5, 0), or a flat stretch of the band, lies within 0.05 eV of their edge, and the model leaves that out.", "Holes, at the zone-boundary point k = (0, 0, 1): the conductivity mass is 0.95, and α uses ⟨√m⟩² = 1.4, over 2 bands. Summed over the polar modes, α is 5.37, and with a mean phonon of 20 meV the length √(ħ/2mω) is 11.5 Å. The polaron is bound by 117 meV, and its mass is 2.5. With the band's anisotropy, the coupling is taken to add to the polaron's mass as α = 4.06 would in a round band. The bands' mixing, which is left out, would make the polaron heavier. By direction and band, the masses run from about 0.34 to 6.7 or more, so one mass stands for them only roughly. None of these numbers for the holes counts as a value, since the crystal would distort.", "With so narrow a calculated gap, ε∞ and a light band's mass can be far off, and the polarons' values with them.", "The remaining notes are on the crystal's structure and ground state.", "The crystal lies 26 meV per atom above another structure of this formula, one from our own calculations in space group P6_3mc.", "At its size, the gap in r²SCAN is typically 20 to 40% too narrow, by our tests, and can be under half the real one."]}, "run_times": {"this_property": ["r²SCAN DFPT Γ-point phonons, permittivity and Born charges with their ground state (18 atoms, 75 k-points, further k-points of its own for the field's response): 65 s on 16 vCPUs (AMD EPYC).", "r²SCAN single point with band energies, 2 runs (18 atoms, 32 k-points, bands at 49 k-points): 9 to 10 s each on 16 vCPUs (AMD EPYC).", "r²SCAN single point with band energies, 3 runs (18 atoms, 32 k-points): from 11 s (bands at 5 k-points) to 20 s (bands at 22 k-points) on 4 vCPUs (AMD EPYC), summing to 51 s.", "Together these used 26 vCPU-minutes."]}}